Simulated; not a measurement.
{"formula": "Tl2Tb2HfSe6", "space_group": "C2/m", "property": "refractive index and optical absorption", "method": {"name": "r²SCAN+rVV10 by independent particles, moved to HSE06's gap, without excitons, local fields, phonons or spin–orbit coupling", "program": "our DFT code", "known_error": "We have no test with 4f electrons held in the core, and in our tests on 54 other crystals with direct gaps over 1.2 eV, it missed the refractive index measured below the gap by 3% on average."}, "notes": ["If p, d or f levels of Tl form a band edge, spin–orbit coupling mixes them, which can brighten a weak or forbidden transition, though not one that parity forbids, and can shrink the spread between polarisations. The 4f electrons of Tb are held in the core, so every transition from or to them is missing, and the real crystal can absorb light below these onsets.", "The onsets share the error of HSE06's gap. In our tests on six semiconductors with 4f electrons in the core, HSE06's gap was narrower than the measured one, mostly an edge of absorption, by 0.35 eV on average and by up to 0.6.", "Coordinates of k are in the reciprocal axes of the conventional cell.", "The remaining notes are on the crystal's structure and ground state.", "Tb is calculated as trivalent, with its 4f electrons held in the core, so their moment and levels are left out. Its PAW file is pslibrary's, regenerated with an added f projector that was set by agreement with VASP.", "The gap in r²SCAN+rVV10 is typically 20 to 30% too narrow, by our tests.", "The ground state's values with spin–orbit coupling are our DFT code's without it, plus the changes that VASP finds in r²SCAN, since our DFT code can't add it with our PAW files that hold 4f electrons in the core."], "caution": "Some of these results are doubtful; see the notes after them.", "structure": {"cell": {"a": 6.983, "b": 12.061, "c": 8.063, "beta": 107.35}, "sites": [["Tl", "4g", 0, 0.1707, 0], ["Tb", "4h", 0, 0.3326, 0.5], ["Hf", "2c", 0, 0, 0.5], ["Se", "4i", 0.2446, 0, 0.2964], ["Se", "8j", 0.2287, 0.1565, 0.7029]], "relaxed_in": "r²SCAN+rVV10", "starting_structure": "a calculated one from the Alexandria database"}, "values": {"refractive_index_at_long_wavelengths": 2.71, "electronic_permittivity": 7.32, "refractive_index_at_589_nm": 3.02, "refractive_index_at_589_nm_by_polarisation": {"nearly perpendicular to the bc plane": 2.95, "along b": 3.05, "at 4° from c": 3.06}, "birefringence_at_long_wavelengths": 0.051, "birefringence_at_589_nm": 0.11, "abbe_number": null, "onset_of_direct_absorption_at_1_per_μm_eV": 2.55, "onset_above_band_gap_eV": 0.87, "onset_of_direct_absorption_at_10_per_μm_eV": 3.09, "direct_absorption_at_589_nm_per_μm": 0, "efficiency_of_an_ideal_solar_cell_0.5_μm_thick_by_direct_absorption_percent": 7.1}, "ground_state": {"method": "r²SCAN+rVV10", "program": "our DFT code", "energy_above_hull_meV_per_atom": 23, "magnetic_order_without_4f_moments": "none"}, "notes_on_the_results": {"notes": ["Every transition is moved up by 0.42 eV, which makes the least direct gap 2.50 eV, as in HSE06. The band gap in HSE06 is 1.68 eV, and without phonons nothing is absorbed between the two.", "The transition across r²SCAN+rVV10's least direct gap, at the zone-boundary point k = (0, 0, 0.5), is weak: its Kane energy 2|p|²/m is 0.61 eV, as a mean over polarisations. The first transition at that point whose mean Kane energy is 1 eV or more lies 0.63 eV higher.", "Some polarisation reaches 1 per μm at 2.50 eV, and at 2.64 eV all of them do, a spread of 0.14 eV. The first polarisation lies nearly perpendicular to the ab plane and the last at 8° from a, 79° apart.", "Up to 9 eV, the mean ε₂, smoothed by 0.1 eV, has peaks of 12 at 3.5 eV and 10 at 5.6 eV.", "The mean index rises by 0.4400 from 656 to 486 nm, for an Abbe number of 4.6, which doesn't count, since the crystal absorbs at or near those wavelengths.", "Sunlight (AM1.5G) offers 23.2 mA/cm² above the band gap of 1.68 eV, of which a film 500 nm thick on a mirror, with no reflection at its front, absorbs 5.8 by direct transitions. With only the radiative loss of a perfect absorber with that gap, a film's efficiency would be 7.1%. With so indirect a gap a real film also absorbs with a phonon's help, as silicon does, and could be far more efficient.", "Spin–orbit coupling, which is left out, narrows the least direct gap by an estimated 0.13 eV, and may move the onsets by as much."]}, "run_times": {"this_property": ["Our DFT code, HSE06 single point with band energies (11 atoms, 48 k-points, bands at 6 k-points): 5.7 min on 16 vCPUs (Intel Xeon).", "Our DFT code, r²SCAN+rVV10 single point with independent-particle optics (11 atoms, 63 k-points, 158 bands, k·p interpolation between the k-points): 4.2 min on 4 vCPUs (Intel Xeon).", "Our DFT code, r²SCAN+rVV10 single point with independent-particle optics (11 atoms, 63 k-points, 1 k-point for the optics, 36 empty bands): 1.9 min on 4 vCPUs (Intel Xeon).", "Together these used 1.9 vCPU-hours."]}}